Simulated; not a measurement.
{"formula": "C7H5Cl2NO2", "space_group": "P2_12_12_1", "property": "effective masses", "method": {"name": "r²SCAN+rVV10 without spin–orbit coupling or phonons, as the bare bands' conductivity masses, averaged over each edge's carriers at 300 K", "program": "The DFT code and BoltzTraP2 26.3.1"}, "notes": ["A carrier's mass is the harmonic mean over directions.", "The distance to the next band is the least at one k-point, among the states within 0.1 eV of the edge.", "Values are capped at 50 mₑ. A heavier mass is only rough, and the interpolation's noise can make it far too light.", "Coordinates of k are in the reciprocal axes of the conventional cell.", "The remaining notes are on the crystal's structure and ground state.", "In a crystal of molecules, the gap in r²SCAN+rVV10 was typically 35 to 45% narrower than by G₀W₀ in our tests."], "caution": "Some of these results are doubtful; see the notes after them.", "structure": {"cell": {"a": 5.012, "b": 6.119, "c": 25.649}, "sites": [["C", "4a", -0.0109, 0.0547, 0.3743], ["C", "4a", 0.0386, 0.8953, 0.4113], ["C", "4a", 0.1176, 0.2589, 0.8578], ["C", "4a", 0.1396, 0.0545, 0.3289], ["C", "4a", 0.1633, 0.1006, 0.8201], ["C", "4a", 0.2159, 0.4235, 0.9465], ["C", "4a", 0.265, 0.2637, 0.9041], ["H", "4a", 0.0751, 0.3979, 0.0529], ["H", "4a", 0.1261, 0.0359, 0.043], ["H", "4a", 0.0498, 0.1009, 0.7842], ["H", "4a", 0.0332, 0.2318, 0.5107], ["H", "4a", 0.1647, 0.6757, 0.1191], ["O", "4a", 0.011, 0.9697, 0.537], ["O", "4a", 0.0841, 0.3874, 0.5148], ["N", "4a", 0.0633, 0.4896, 0.467], ["Cl", "4a", 0.0778, 0.2492, 0.2815], ["Cl", "4a", 0.1196, 0.9551, 0.6562]], "relaxed_in": "r²SCAN+rVV10", "starting_structure": "a measured one from the Crystallography Open Database"}, "values": {"electron_mass_mₑ": 8.6, "electron_masses_by_direction_mₑ": {"along b": 3.4, "along a": 22, "along c": "over 50"}, "electron_density_of_states_mass_mₑ": 12, "effective_density_of_conduction_states_at_300_K_per_cm3": 9.9e+20, "conduction_bottom_at": "zone-boundary point k = (0, 0.5, 0)", "distance_to_the_next_conduction_band_eV": 0.0, "hole_mass_mₑ": 14, "hole_masses_by_direction_mₑ": {"along c": 13, "along b": 14, "along a": 16}, "hole_density_of_states_mass_mₑ": 16, "effective_density_of_valence_states_at_300_K_per_cm3": 1.7e+21, "valence_top_at": "near k = (0.38, 0.17, 0)", "distance_to_the_next_valence_band_eV": 0.0}, "ground_state": {"method": "r²SCAN+rVV10", "program": "dft", "energy_above_hull_meV_per_atom": 348, "magnetic_order": "none"}, "notes_on_the_results": {"notes": ["Electrons, whose edge lies at the zone-boundary point k = (0, 0.5, 0): 3.41 mₑ along b, 22.1 along a and 110 along c, with a harmonic mean of 8.63. Their density-of-states mass, with all bands and valleys, is 11.6 mₑ. Two bands meet at the edge, to within 5 meV.", "HSE06 puts the valence top at zone-boundary point k = (0.5, 0, 0.5), so the holes' masses may differ from these.", "The remaining notes are on the crystal's structure and ground state.", "Its volume ends 7% smaller than in the measured structure from which it began. The calculation leaves out thermal and zero-point expansion."], "on_the_method": {"known_error": "We have no test on crystals of molecules or on bands as narrow as its electrons' and holes', whose masses depend strongly on the functional, and whose real carriers often hop as small polarons."}}, "run_times": {"this_property": ["r²SCAN+rVV10 single point with band energies, 6 runs (68 atoms, 18 k-points): from 24 s (bands at 2 k-points) to 6.8 min (bands at 320 k-points) on 16 vCPUs (Intel Xeon), summing to 22 min.", "BoltzTraP2, band interpolation and Boltzmann transport (68 atoms, 18 bands, 198 irreducible k-points): 4 s on 4 vCPUs (Intel Xeon).", "Together these used 5.8 vCPU-hours."]}}